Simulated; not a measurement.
{"formula": "Ca2RhPtZn", "space_group": "Imm2", "property": "Bader charges", "method": {"name": "r²SCAN, with Bader's analysis of the density", "program": "our DFT code", "known_error": "In our tests on over 100 crystals, our DFT code's and VASP's mean charges of an element differed by 0.01 e in the median, and by about 0.3 e at most, in perchlorates, where our DFT code's match a calculation with all the electrons."}, "notes": ["A Bader charge is not an oxidation state: in a salt it's usually smaller, and in an alloy it also counts how the atoms share the space.", "Our own script averages the atoms' charges, and gives any maximum of the density on a bond between two like atoms of a non-metal or metalloid to those atoms.", "Electrons between the atoms, as in an electride, count as an atom's unless the density has a maximum there.", "The values leave out spin–orbit coupling."], "structure": {"cell": {"a": 4.125, "b": 8.666, "c": 5.723}, "sites": [["Ca", "4d", 0, 0.2987, 0], ["Rh", "2a", 0, 0, 0.2629], ["Pt", "2a", 0, 0, 0.7347], ["Zn", "2b", 0, 0.5, 0.5088]], "relaxed_in": "r²SCAN", "starting_structure": "a calculated one from the Open Quantum Materials Database"}, "values": {"mean_charges_e": {"Ca": 1.35, "Rh": -1.2, "Pt": -1.5, "Zn": 0.0}, "mean_basin_volumes_Å3": {"Ca": 13.8, "Rh": 26.7, "Pt": 29.5, "Zn": 18.4}}, "ground_state": {"method": "r²SCAN", "program": "our DFT code", "energy_above_hull_meV_per_atom": 0, "magnetic_order": "none"}, "run_times": {"this_property": ["Our DFT code, r²SCAN single point with Bader charges (5 atoms, 864 k-points): 31 s on 4 vCPUs (AMD EPYC)."]}}